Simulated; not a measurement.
{"material": "VIr on GaN(0001)", "family": "contacts to nitride semiconductors", "design": {"semiconductor": "GaN", "face": "(0001)", "contact": "VIr"}, "name": "VIr on GaN(0001)", "semiconductor": "GaN", "semiconductor_face": "(0001)", "contact": "VIr", "contact_structure": "relaxed from COD 2310206", "contact_space_group": "Cmmm", "spin": "none, so any magnetic order is left out", "terminating_element": null, "segregated_element": null, "method": "Periodic cells of alternating semiconductor and contact, each with two interfaces and its own orientation of the contact, which takes the strain. The learned potential PET-MAD chose each cell's endings and arrangement. Our DFT code then relaxed all but the semiconductor's middle in r²SCAN (PAW, 480 eV). A barrier joins r²SCAN's Fermi level to the bulk's HSE06 band edges through the electrostatic potential in that middle, with spin–orbit coupling in the valence edge. It is the named face's, and the interface energy is the mean of that face's and the opposite one's. The interface energy is against the bulk semiconductor and the strained contact, whose strain energy is the learned potential's, at the chemical potentials given, which are in the middle of any range that is left free, and against the pure element for any added atoms. That with no reservoir has each cell at the potentials that favour it least, of those that the two crystals allow. A relaxation has settled once its forces are under 0.12 eV/Å and the next step promises under 0.03 eV, or once they are under 0.35 eV/Å and two steps have gained under 0.03 eV.", "check_against_measurements": {"summary": "This method failed its comparison with measurements on such contacts. Against published electron barriers of 13 contacts on GaN and AlN, it was 1.16 eV off (root mean square), though studies of n-type and p-type layers differ by more than that among themselves. Within one study, the difference between two contacts was 1.00 eV off, which is worse than the 0.42 eV of predicting none. AlGaN₂, BN, most compounds and interface energies are unchecked. That comparison came before the search was made to favour stoichiometric faces, and a rerun of most of its cases was still worse than predicting none. The calculated gaps of GaN and AlN are 3.15 and 5.61 eV, against a measured 3.43 (Liu et al., MRS Proceedings) and 6.02 (Physical Review B 82, 075208, 2010). So these values are this method's, and aren't known to be a real contact's.", "properties": {}}, "notes": ["with one cell, the barrier is that of the arrangement found, and another search could give a different one", "on this polar face the barrier is rough, as the potential's slope in the semiconductor's middle is followed in a straight line to the face", "every interface is clean and at 0 K; the search lets the outer 3 to 4 Å of each crystal mix, which for a reactive metal can take up most or all of the contact, as that may be only 11 Å thick", "the search is short and can miss the lowest arrangement, and the barriers have no image lowering or band bending", "the k-mesh is shifted to leave out the zone's centre, so states at a band's very edge aren't sampled; a negative barrier means that the Fermi level lies in the band, and its size is rough", "VASP supplied the band edges' small steps from the k-mesh to the true extrema, and the spin–orbit shift", "in choosing the cells, any more or less N than a stoichiometric face has was priced at whichever end of the semiconductor's range of chemical potentials favours it least", "the search could add or remove outer atoms, so the element that meets the contact needn't be the one that usually ends this face"], "caution": "Some of these results are doubtful; see the notes after them.", "electron_barrier_eV": 1.15, "hole_barrier_eV": 2.01, "hse06_band_gap_eV": 3.15, "interface_energy_J_per_m2": 1.1, "interface_energy_with_no_reservoir_J_per_m2": 2.25, "values_are": "means over the cells", "cells_without_a_result": 0, "barrier_standard_error_eV": 0.27, "barrier_standard_error_is": "from the 0.27 eV by which such a contact's cells usually scatter", "chemical_potentials_against_the_elements_eV": {"Ga": -0.65, "N": -0.65, "V": -0.61, "Ir": -0.61}, "cells": [{"contact_face": "(010)", "contact_strains_percent": [-1.8, -2.9], "area_angstrom2": 61.6, "formula": "Ga56Ir32N63V39", "electron_barrier_eV": 1.15, "hole_barrier_eV": 2.01, "interface_energy_J_per_m2": 1.1, "rough_electron_barrier_at_the_opposite_face_eV": 0.34, "k_mesh": [6, 2, 1], "largest_force_eV_per_angstrom": 0.053, "relaxation_settled": true, "thickest_mixed_layer_angstrom": 0.1, "contact_atoms": 71, "contact_atoms_over_3.6_angstrom_from_the_semiconductors": 48, "structure_from_the_learned_potential": {"lattice_angstrom": [[0.0, 5.523, 0.0], [-11.159, -2.761, 0.0], [-0.148, -1.406, 37.468]], "species": ["Ir", "Ir", "Ir", "Ir", "Ir", "Ir", "Ir", "Ir", "V", "V", "V", "V", "V", "V", "V", "N", "N", "N", "N", "N", "N", "N", "Ga", "Ga", "Ga", "Ga", "Ga", "Ga", "Ga", "N", "N", "N", "N", "N", "N", "N", "Ga", "Ga", "Ga", "Ga", "Ga", "Ga", "Ga", "N", "N", "N", "N", "N", "N", "N", "Ga", "Ga", "Ga", "Ga", "Ga", "Ga", "Ga", "N", "N", "N", "N", "N", "N", "N", "Ga", "Ga", "Ga", "Ga", "Ga", "Ga", "Ga", "N", "N", "N", "N", "N", "N", "N", "Ga", "Ga", "Ga", "Ga", "Ga", "Ga", "Ga", "N", "N", "N", "N", "N", "N", "N", "Ga", "Ga", "Ga", "Ga", "Ga", "Ga", "Ga", "N", "N", "N", "N", "N", "N", "N", "Ga", "Ga", "Ga", "Ga", "Ga", "Ga", "Ga", "N", "N", "N", "Ga", "Ga", "Ga", "N", "Ga", "N", "N", "N", "Ga", "Ga", "Ga", "N", "N", "N", "N", "N", "N", "N", "V", "V", "V", "V", "V", "V", "V", "V", "Ir", "Ir", "Ir", "Ir", "Ir", "Ir", "Ir", "Ir", "V", "V", "V", "V", "V", "V", "V", "V", "Ir", "Ir", "Ir", "Ir", "Ir", "Ir", "Ir", "Ir", "V", "V", "V", "V", "V", "V", "V", "V", "Ir", "Ir", "Ir", "Ir", "Ir", "Ir", "Ir", "Ir", "V", "V", "V", "V", "V", "V", "V", "V"], "cartesian_positions_angstrom": [[-2.231, 4.185, -14.549], [-7.816, -1.348, -14.489], [-7.823, 1.428, -14.407], [-2.237, 1.438, -14.32], [-5.058, 4.172, -14.137], [-5.042, 1.391, -14.114], [-10.624, -1.316, -14.049], [-10.592, 1.442, -14.046], [-6.587, -0.005, -12.685], [-8.78, 2.913, -12.615], [-9.12, -0.012, -12.547], [-3.309, -0.11, -12.546], [-1.277, 2.99, -12.519], [-3.854, 2.847, -12.508], [-0.811, -0.01, -12.483], [-8.022, 2.761, -10.788], [-6.362, -0.001, -10.758], [-4.685, 2.769, -10.739], [-0.047, -0.005, -10.694], [-9.564, -0.001, -10.683], [-3.186, 0.011, -10.621], [-1.566, 2.744, -10.616], [-6.355, 1.872, -10.183], [-7.947, -0.936, -10.068], [-4.793, -0.929, -10.053], [-9.594, 1.834, -10.041], [-11.128, -0.944, -10.016], [-1.616, 4.576, -9.961], [-3.162, 1.824, -9.958], [-6.373, 1.854, -8.205], [-7.961, -0.92, -8.14], [-4.79, -0.918, -8.123], [-9.566, 1.844, -8.119], [-11.147, -0.926, -8.092], [-1.593, 4.598, -8.055], [-3.184, 1.84, -8.055], [-6.377, 0.025, -7.484], [-7.954, 2.761, -7.48], [-4.802, 2.765, -7.46], [-9.55, 0.0, -7.454], [-11.148, 2.761, -7.426], [-3.202, -0.008, -7.424], [-1.581, 2.752, -7.415], [-9.558, 0.001, -5.52], [-6.377, 0.008, -5.54], [-7.965, 2.762, -5.538], [-3.193, -0.004, -5.499], [-4.79, 2.762, -5.523], [0.006, -0.001, -5.501], [-1.59, 2.758, -5.493], [0.009, 1.842, -4.852], [-7.964, -0.92, -4.866], [-9.555, 1.842, -4.859], [-4.791, -0.92, -4.86], [-6.378, 1.842, -4.861], [-1.592, 4.603, -4.851], [-3.194, 1.843, -4.856], [0.0, 1.841, -2.917], [-7.971, -0.92, -2.917], [-9.565, 1.841, -2.917], [-4.783, -0.92, -2.917], [-6.377, 1.841, -2.917], [-1.594, 4.602, -2.917], [-3.188, 1.841, -2.917], [-9.565, 0.0, -2.277], [-6.377, 0.0, -2.277], [-7.971, 2.761, -2.277], [-3.188, 0.0, -2.277], [-4.783, 2.761, -2.277], [0.0, 0.0, -2.277], [-1.594, 2.761, -2.277], [-9.565, 0.0, -0.32], [-6.377, 0.0, -0.32], [-7.971, 2.761, -0.32], [-3.188, 0.0, -0.32], [-4.783, 2.761, -0.32], [0.0, 0.0, -0.32], [-1.594, 2.761, -0.32], [0.0, 1.841, 0.32], [-7.971, -0.92, 0.32], [-9.565, 1.841, 0.32], [-4.783, -0.92, 0.32], [-6.377, 1.841, 0.32], [-1.594, 4.602, 0.32], [-3.188, 1.841, 0.32], [0.0, 1.841, 2.277], [-7.971, -0.92, 2.277], [-9.565, 1.841, 2.277], [-4.783, -0.92, 2.277], [-6.377, 1.841, 2.277], [-1.594, 4.602, 2.277], [-3.188, 1.841, 2.277], [-9.565, 0.0, 2.917], [-6.377, 0.0, 2.917], [-7.971, 2.761, 2.917], [-3.188, 0.0, 2.917], [-4.783, 2.761, 2.917], [0.0, 0.0, 2.917], [-1.594, 2.761, 2.917], [-9.579, -0.002, 4.881], [-6.376, -0.006, 4.886], [-7.978, 2.764, 4.886], [-3.179, -0.004, 4.88], [-4.788, 2.766, 4.878], [0.008, 0.007, 4.883], [-1.596, 2.755, 4.881], [-0.005, 1.842, 5.533], [-7.99, -0.912, 5.5], [-9.571, 1.83, 5.512], [-4.768, -0.918, 5.496], [-6.382, 1.843, 5.476], [-1.573, 4.597, 5.493], [-3.196, 1.84, 5.486], [-3.237, 1.835, 7.44], [-1.544, 4.591, 7.449], [-7.994, -0.898, 7.474], [-6.375, -0.013, 8.013], [-4.819, 2.76, 8.106], [-9.605, 0.003, 8.271], [-6.39, 1.83, 7.454], [0.037, 0.005, 8.136], [-4.749, -0.907, 7.495], [-9.564, 1.826, 7.475], [-0.037, 1.853, 7.52], [-3.106, 0.01, 8.082], [-7.983, 2.768, 8.061], [-1.673, 2.767, 8.096], [-2.55, 0.039, 9.994], [-2.186, 2.799, 10.026], [-7.934, 2.778, 10.003], [-5.057, 2.784, 10.062], [-10.86, -2.743, 10.145], [-5.181, 0.026, 10.566], [-7.936, 0.015, 10.768], [-3.683, 4.133, 10.812], [-3.699, 1.44, 10.82], [-6.568, 1.481, 10.825], [-1.157, 1.332, 10.885], [-6.56, -1.441, 10.805], [-1.141, 4.244, 10.888], [-9.31, 1.457, 10.819], [-9.306, -1.44, 10.81], [-10.778, 0.023, 12.546], [-5.192, 2.787, 12.726], [-10.716, -2.735, 12.673], [-5.132, 0.024, 12.716], [-7.953, 0.022, 12.875], [-2.332, 0.024, 12.901], [-2.437, 2.786, 12.905], [-7.94, 2.782, 12.893], [-3.959, 1.392, 14.546], [-9.521, 1.387, 14.473], [-3.96, 4.179, 14.549], [-9.522, -1.338, 14.473], [-0.805, 1.424, 14.488], [-6.396, 1.383, 14.53], [-0.806, 4.144, 14.486], [-6.395, -1.341, 14.529], [-2.367, 0.022, 16.078], [-7.97, 0.022, 16.098], [-2.369, 2.783, 16.081], [-7.972, 2.784, 16.087], [-5.17, 0.022, 16.483], [-10.748, 0.022, 16.421], [-5.17, 2.783, 16.458], [-10.75, -2.738, 16.408], [-6.79, 1.409, 17.996], [-1.174, 4.163, 17.987], [-6.792, -1.367, 17.996], [-1.179, 1.406, 17.99], [-3.551, 1.409, 17.992], [-9.165, 1.407, 17.987], [-3.55, 4.157, 17.994], [-9.168, -1.361, 17.99], [-5.169, 0.018, 19.506], [-10.751, 0.024, 19.548], [-5.169, 2.781, 19.522], [-10.753, -2.737, 19.539], [-7.972, 0.025, 19.903], [-2.378, 2.785, 19.92], [-7.969, 2.78, 19.916], [-2.378, 0.02, 19.897], [-9.589, 1.398, 21.462], [-4.001, 4.181, 21.482], [-9.537, -1.346, 21.476], [-3.964, 1.372, 21.44], [-6.368, 1.384, 21.448], [-0.803, 4.195, 21.468], [-6.376, -1.347, 21.413], [-0.774, 1.384, 21.467]]}, "structure_relaxed_in_r2scan": {"lattice_angstrom": [[0.0, 5.523, 0.0], [-11.159, -2.761, 0.0], [-0.156, -1.401, 37.392]], "species": ["Ir", "Ir", "Ir", "Ir", "Ir", "Ir", "Ir", "Ir", "V", "V", "V", "V", "V", "V", "V", "N", "N", "N", "N", "N", "N", "N", "Ga", "Ga", "Ga", "Ga", "Ga", "Ga", "Ga", "N", "N", "N", "N", "N", "N", "N", "Ga", "Ga", "Ga", "Ga", "Ga", "Ga", "Ga", "N", "N", "N", "N", "N", "N", "N", "Ga", "Ga", "Ga", "Ga", "Ga", "Ga", "Ga", "N", "N", "N", "N", "N", "N", "N", "Ga", "Ga", "Ga", "Ga", "Ga", "Ga", "Ga", "N", "N", "N", "N", "N", "N", "N", "Ga", "Ga", "Ga", "Ga", "Ga", "Ga", "Ga", "N", "N", "N", "N", "N", "N", "N", "Ga", "Ga", "Ga", "Ga", "Ga", "Ga", "Ga", "N", "N", "N", "N", "N", "N", "N", "Ga", "Ga", "Ga", "Ga", "Ga", "Ga", "Ga", "N", "N", "N", "Ga", "Ga", "Ga", "N", "Ga", "N", "N", "N", "Ga", "Ga", "Ga", "N", "N", "N", "N", "N", "N", "N", "V", "V", "V", "V", "V", "V", "V", "V", "Ir", "Ir", "Ir", "Ir", "Ir", "Ir", "Ir", "Ir", "V", "V", "V", "V", "V", "V", "V", "V", "Ir", "Ir", "Ir", "Ir", "Ir", "Ir", "Ir", "Ir", "V", "V", "V", "V", "V", "V", "V", "V", "Ir", "Ir", "Ir", "Ir", "Ir", "Ir", "Ir", "Ir", "V", "V", "V", "V", "V", "V", "V", "V"], "cartesian_positions_angstrom": [[-2.233, 4.208, -14.561], [-7.816, -1.341, -14.466], [-7.81, 1.437, -14.37], [-2.244, 1.459, -14.311], [-5.066, 4.187, -14.071], [-5.051, 1.385, -14.078], [-10.615, -1.268, -14.036], [-10.595, 1.478, -14.009], [-6.58, 0.002, -12.655], [-8.784, 2.94, -12.627], [-9.131, -0.002, -12.54], [-3.243, -0.144, -12.533], [-1.313, 3.053, -12.524], [-3.863, 2.861, -12.519], [-0.772, 0.029, -12.489], [-8.034, 2.76, -10.775], [-6.374, 0.007, -10.72], [-4.698, 2.772, -10.718], [-0.052, 0.002, -10.66], [-9.555, 0.004, -10.658], [-3.202, 0.025, -10.601], [-1.57, 2.733, -10.607], [-6.367, 1.882, -10.183], [-7.955, -0.935, -10.077], [-4.799, -0.921, -10.07], [-9.604, 1.838, -10.04], [-11.133, -0.935, -10.027], [-1.634, 4.576, -10.001], [-3.168, 1.836, -9.961], [-6.378, 1.854, -8.181], [-7.965, -0.923, -8.118], [-4.791, -0.918, -8.11], [-9.569, 1.841, -8.098], [-11.151, -0.926, -8.077], [-1.597, 4.596, -8.055], [-3.188, 1.84, -8.041], [-6.379, 0.02, -7.491], [-7.96, 2.76, -7.482], [-4.804, 2.765, -7.467], [-9.554, -0.004, -7.459], [-11.158, 2.758, -7.439], [-3.2, -0.012, -7.438], [-1.584, 2.756, -7.427], [-9.56, 0.0, -5.51], [-6.378, 0.008, -5.53], [-7.967, 2.761, -5.525], [-3.194, -0.004, -5.495], [-4.791, 2.763, -5.515], [0.003, -0.002, -5.496], [-1.591, 2.757, -5.488], [0.006, 1.84, -4.861], [-7.966, -0.92, -4.874], [-9.559, 1.841, -4.867], [-4.792, -0.92, -4.868], [-6.38, 1.841, -4.868], [-1.595, 4.602, -4.86], [-3.195, 1.841, -4.866], [0.0, 1.841, -2.917], [-7.971, -0.92, -2.917], [-9.565, 1.841, -2.917], [-4.783, -0.92, -2.917], [-6.377, 1.841, -2.917], [-1.594, 4.602, -2.917], [-3.188, 1.841, -2.917], [-9.565, 0.0, -2.277], [-6.377, 0.0, -2.277], [-7.971, 2.761, -2.277], [-3.188, 0.0, -2.277], [-4.783, 2.761, -2.277], [0.0, 0.0, -2.277], [-1.594, 2.761, -2.277], [-9.565, 0.0, -0.32], [-6.377, 0.0, -0.32], [-7.971, 2.761, -0.32], [-3.188, 0.0, -0.32], [-4.783, 2.761, -0.32], [0.0, 0.0, -0.32], [-1.594, 2.761, -0.32], [0.0, 1.841, 0.32], [-7.971, -0.92, 0.32], [-9.565, 1.841, 0.32], [-4.783, -0.92, 0.32], [-6.377, 1.841, 0.32], [-1.594, 4.602, 0.32], [-3.188, 1.841, 0.32], [0.0, 1.841, 2.277], [-7.971, -0.92, 2.277], [-9.565, 1.841, 2.277], [-4.783, -0.92, 2.277], [-6.377, 1.841, 2.277], [-1.594, 4.602, 2.277], [-3.188, 1.841, 2.277], [-9.565, 0.0, 2.917], [-6.377, 0.0, 2.917], [-7.971, 2.761, 2.917], [-3.188, 0.0, 2.917], [-4.783, 2.761, 2.917], [0.0, 0.0, 2.917], [-1.594, 2.761, 2.917], [-9.578, -0.003, 4.869], [-6.37, -0.01, 4.861], [-7.976, 2.754, 4.871], [-3.177, -0.011, 4.863], [-4.786, 2.765, 4.86], [0.014, 0.007, 4.869], [-1.587, 2.753, 4.87], [0.004, 1.836, 5.55], [-7.98, -0.914, 5.501], [-9.57, 1.826, 5.53], [-4.774, -0.92, 5.514], [-6.376, 1.829, 5.492], [-1.567, 4.598, 5.493], [-3.195, 1.836, 5.48], [-3.225, 1.831, 7.414], [-1.533, 4.592, 7.437], [-7.988, -0.907, 7.431], [-6.384, -0.031, 8.126], [-4.804, 2.758, 8.088], [-9.568, -0.02, 8.29], [-6.371, 1.818, 7.438], [0.036, -0.004, 8.161], [-4.741, -0.913, 7.479], [-9.569, 1.82, 7.489], [-0.029, 1.836, 7.53], [-3.109, 0.007, 8.062], [-7.962, 2.771, 8.026], [-1.66, 2.764, 8.072], [-2.56, 0.069, 9.957], [-2.18, 2.83, 9.97], [-7.892, 2.814, 9.949], [-5.026, 2.81, 10.066], [-10.848, -2.727, 10.275], [-5.159, 0.064, 10.618], [-7.914, 0.055, 10.866], [-3.652, 4.15, 10.814], [-3.66, 1.482, 10.822], [-6.543, 1.494, 10.79], [-1.236, 1.379, 10.916], [-6.528, -1.365, 10.76], [-1.228, 4.255, 10.937], [-9.224, 1.516, 10.874], [-9.224, -1.411, 10.858], [-10.788, 0.052, 12.478], [-5.218, 2.815, 12.69], [-10.739, -2.707, 12.554], [-5.16, 0.05, 12.708], [-7.992, 0.044, 12.926], [-2.352, 0.051, 12.881], [-2.452, 2.812, 12.867], [-7.98, 2.804, 12.822], [-4.01, 1.426, 14.522], [-9.593, 1.434, 14.444], [-4.007, 4.197, 14.527], [-9.596, -1.336, 14.447], [-0.786, 1.446, 14.446], [-6.369, 1.428, 14.497], [-0.785, 4.179, 14.448], [-6.368, -1.331, 14.5], [-2.385, 0.05, 16.002], [-7.988, 0.047, 15.982], [-2.379, 2.811, 16.002], [-7.99, 2.809, 15.996], [-5.185, 0.048, 16.458], [-10.765, 0.048, 16.398], [-5.181, 2.809, 16.451], [-10.771, -2.713, 16.394], [-6.828, 1.425, 17.928], [-1.229, 4.188, 17.933], [-6.834, -1.336, 17.925], [-1.227, 1.43, 17.933], [-3.536, 1.433, 17.938], [-9.141, 1.43, 17.916], [-3.542, 4.19, 17.943], [-9.146, -1.332, 17.923], [-5.188, 0.043, 19.444], [-10.763, 0.052, 19.465], [-5.189, 2.804, 19.449], [-10.759, -2.71, 19.458], [-7.976, 0.052, 19.868], [-2.39, 2.812, 19.865], [-7.976, 2.799, 19.868], [-2.39, 0.053, 19.887], [-9.623, 1.415, 21.377], [-4.03, 4.214, 21.41], [-9.545, -1.323, 21.397], [-4.006, 1.423, 21.357], [-6.346, 1.414, 21.394], [-0.8, 4.213, 21.392], [-6.362, -1.339, 21.334], [-0.737, 1.42, 21.392]]}}], "notes_on_the_results": {"notes": ["in cell 1 one or more of the contact's atoms have at least four N neighbours, as in their nitride, which the mixed layer's thickness can miss; the barrier is that of this reacted interface", "in cell 1 the two interfaces together hold much more N than the semiconductor's formula gives, as the search could add and remove atoms; a real contact with less N to draw on could have another barrier", "the search could add or remove atoms at the chemical potentials given, as if from a reservoir, and the interface energy includes what that gained; had the two crystals been their only source, with pure elements left over, the same cells would give 2.25 J/m², or less if those elements reacted in turn"]}, "run_times": ["structure search with the learned potential PET-MAD, 6 runs (105 to 215 atoms): 449 to 1,071 s each on 16 vCPUs (AMD EPYC, Intel Xeon).", "r²SCAN relaxation in our DFT code (190 atoms): 828 s on 16 vCPUs (AMD EPYC).", "r²SCAN single point in our DFT code (190 atoms): 1,249 s on 16 vCPUs (Intel Xeon)."]}